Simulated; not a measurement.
{"formula": "V3Cr2Ru3", "space_group": "Immm", "property": "electric field gradients and quadrupole couplings", "method": {"name": "r²SCAN", "program": "dft", "known_error": "In our tests on 74 crystals, none a known magnet or with a U, 83 quadrupole couplings lay typically 10% from the measured ones, but small ones can be far off, and in four salts with nearly degenerate d orbitals Fe's Mössbauer splittings were mostly 1.6 to 3 times too large."}, "notes": ["The gradients are for atoms at rest. Vzz is the tensor's principal value of largest size. A coupling is the size of eQVzz/h, for the isotope's tabulated quadrupole moment Q (Stone, IAEA, INDC(NDS)-0833, 2021). A site's number counts its element's sites in the structure's order.", "The gradients are those of the magnetic state, whose order, uneven filling of the orbitals or slight distortion can give a site a gradient or an asymmetry that the structure's symmetry forbids. Where it makes a site's atoms differ, the largest is given. An NQR line leaves out the hyperfine field of that order, which would split it.", "The remaining notes are on the crystal's structure and ground state.", "r²SCAN puts the magnetic metals Cr, Fe and Co too low in energy beside many of their compounds, so one that has been made can seem unstable, most of all where that element is among its competing phases.", "A non-collinear magnetic order, of which none was calculated, may be lower.", "r²SCAN can give a metal moments that are too large, or that the real one lacks, and can choose the wrong order."], "caution": "Some of these results are doubtful; see the notes after them.", "values": {"sites": {"V1": {"Vzz_1e21_V_per_m2": 1.28, "asymmetry": 0.71, "Vzz_axis": "along b", "isotope": "51V", "quadrupole_coupling_size_MHz": 1.61, "highest_NQR_line_MHz": 0.327}, "V2": {"Vzz_1e21_V_per_m2": 0.58, "asymmetry": 0.15, "Vzz_axis": "along b", "isotope": "51V", "quadrupole_coupling_size_MHz": 0.73, "highest_NQR_line_MHz": 0.156}, "Cr": {"Vzz_1e21_V_per_m2": 0.92, "asymmetry": 0.07, "isotope": "53Cr", "quadrupole_coupling_size_MHz": 3.34, "highest_NQR_line_MHz": 1.67}, "Ru1": {"Vzz_1e21_V_per_m2": 0.4, "asymmetry": 0.77, "isotope": "101Ru", "quadrupole_coupling_size_MHz": 4.42, "highest_NQR_line_MHz": 1.21}, "Ru2": {"Vzz_1e21_V_per_m2": -1.11, "asymmetry": 0.36, "isotope": "101Ru", "quadrupole_coupling_size_MHz": 12.4, "highest_NQR_line_MHz": 3.62}}}, "structure": {"cell": {"a": 2.971, "b": 4.214, "c": 16.983}, "sites": [["V", "2a", 0, 0, 0], ["V", "4j", 0.5, 0, 0.372], ["Cr", "4i", 0, 0, 0.2531], ["Ru", "2c", 0.5, 0.5, 0], ["Ru", "4j", 0.5, 0, 0.1212]], "relaxed_in": "r²SCAN", "starting_structure": "a calculated one from the Alexandria database"}, "ground_state": {"method": "r²SCAN", "program": "dft", "energy_above_hull_meV_per_atom": 53, "magnetic_order": "antiferromagnetic"}, "notes_on_the_results": {"notes": ["At V2, a coarser mesh of k-points changes the gradient by 6%.", "By Löwdin's projections, V1's d orbitals hold 3.80 electrons, and dxy + dx²−y² − (dxz + dyz)/2 − dz² is +0.04, with z along the axis of Vzz; V2's d orbitals hold 3.84 electrons, and dxy + dx²−y² − (dxz + dyz)/2 − dz² is +0.11, with z along the axis of Vzz. These counts move charge from anions to cations, so they compare only between sites with like neighbours, and to about 0.03 electron. A positive imbalance makes Vzz more positive, but uneven p orbitals, which aren't counted, often outweigh it.", "At Cr, Ru1 and Ru2, a coarser mesh of k-points may change the gradient by up to a quarter, or by 0.04 × 10²¹ V/m² where it is small."]}, "run_times": {"this_property": ["r²SCAN single point with electric field gradients, 2 runs (16 atoms, spin-polarised): 1.8 min (432 k-points) and 2.9 min (918 k-points) on 16 vCPUs (AMD EPYC).", "r²SCAN single point (16 atoms, 432 k-points, spin-polarised): 1.8 min on 16 vCPUs (AMD EPYC).", "Together these used 1.7 vCPU-hours."]}}